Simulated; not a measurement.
{"formula": "AgZnAlF6", "space_group": "P-31c", "property": "point defect", "of": {"defect": "interstitial F"}, "method": {"name": "r²SCAN supercell at one k-point, searched from several starting structures in PBEsol, corrected for its size, and set against HSE06's band edges", "program": "VASP 6.6.1, with our DFT code for the band edges and the permittivity, and pydefect 0.10.1 for the correction"}, "notes": ["Charges from +1 to −1 were calculated, in a supercell of 72 atoms whose images lie 10.2 Å apart. There, at one mean-value k-point, away from Γ, VASP relaxed nine defect structures with PBEsol, and then, with r²SCAN, the best at each charge that the defect held. A relaxation stops, often at its first step in the second functional, once it is predicted to gain under 4 meV more in the first or 8 meV in the second, and that gain is counted. One that runs out of steps may have up to 50 meV left. The size correction (after Kumagai and Oba) uses a static permittivity of 5.9 to 6.0 by axis.", "Only its likeliest places were calculated, so a lower one may have been missed. Only the nearest neighbours are listed, so longer bonds may be left out.", "The remaining notes are on the crystal's structure and ground state.", "r²SCAN puts Cu's and Ag's filled d levels too high, so such a compound's gap is typically 1 to 2 eV too narrow, and can close."], "caution": "Some of these results are doubtful; see the notes after them.", "values": {"stable_charges": null, "transition_levels": null, "formation_energy_with_fermi_level_at_valence_band_top_eV": null, "formation_energy_with_fermi_level_in_mid_gap_eV": null}, "structure": {"cell": {"a": 5.159, "c": 10.248}, "sites": [["Ag", "2b", 0, 0, 0], ["Zn", "2c", "1/3", "2/3", 0.25], ["Al", "2d", "2/3", "1/3", 0.25], ["F", "12i", 0.0313, 0.3894, 0.6501]], "relaxed_in": "r²SCAN", "starting_structure": "a calculated one from the Alexandria database"}, "ground_state": {"method": "r²SCAN", "program": "our DFT code", "energy_above_hull_meV_per_atom": 32, "magnetic_order": "none"}, "notes_on_the_results": {"notes": ["The band edges are HSE06's, by our DFT code, 4.6 eV apart. Aligned by the mean electrostatic potential, HSE06's valence-band top lies 1.14 eV below r²SCAN's, and its conduction-band bottom 0.56 eV above r²SCAN's, whose gap is 2.94 eV with the supercell's settings. Unless it is said below, a deep level stays put while those edges move, so its depth changes by that edge's shift.", "The defect's levels aren't settled, since at a charge of +1 a run didn't finish or didn't settle.", "The study goes on without counting those runs of the defect, so none of the numbers below is settled. As the Fermi level rises through the gap, the defect's charge goes from 0 to −1. (0/−1) lies 2.32 eV above the valence-band top and 2.32 eV below the conduction-band bottom: its hole traps itself on a single Ag (one with 3 F neighbours). That comes from the closed shell's own orbital, counted from the band edge, which avoids the self-interaction that spreads such a carrier. This level moves with that edge, so HSE06's shift is no part of its depth. A missing state could only deepen the acceptor level.", "At a charge of −1, it has 1 Zn at 1.91 Å. At a charge of 0 the defect has the trapped hole. 79% of its orbital is on one Ag, with 12% on one F nearby. The Ag's 3 bonds to F, of 2.31 to 2.52 Å, change by between −0.20 and +0.04 Å. The Ag moves 0.47 Å relative to those neighbours.", "Formation energy, not settled: 0.14 eV with the Fermi level in mid-gap (0.14 eV at the valence-band top and −2.19 eV at the conduction-band bottom), under the conditions of growth that favour the defect most, with a chemical potential, counted from the element at 0 K, of −1.55 eV for F, in equilibrium with solid AlF₃ from the Materials Project, solid Ag₂AlF₅ from Alexandria and solid AgF₂ from the Materials Project. Under the conditions that favour it least, it costs 0.79 eV more. Where the energy is below zero, the defect would form until it had moved the Fermi level. These energies put the crystal 32 meV per atom above its competing phases of other formulas, so it is taken as level with them, which narrows the chemical potentials' range or fixes them.", "At a charge of 0 the defect can capture an electron from the conduction-band bottom, which frees 2.32 eV. Its luminescence isn't settled, since its levels aren't, so these numbers are only for information. The atoms then move, by 8.2 amu^½ Å in mass-weighted distance, and give 1.59 eV to phonons, so the emission peaks at 0.73 eV. Of that relaxation, 0.52 eV is the correction for the cell's size, mostly for the ions' polarisation beyond it. The motion and its forces are only those within the cell. By the forces that set off that motion, the phonons' mean energy is 55 meV, and so the Huang–Rhys factor is 29. That makes the band 0.70 eV wide at half its height in the cold, and 0.79 eV at 300 K. The two states' parabolas cross 0.08 eV up, which is the classical barrier to capture without light. Any error in HSE06's gap passes into these energies.", "At a charge of +1 at least one starting structure didn't settle, or rearranged the whole cell, and is left out."], "on_the_method": {"known_error": "This sort of defect wasn't checked systematically, but donors' levels deeper than 0.1 eV were 0.4 eV from measured ones on average, and anion vacancies' 0.6 eV; formation energies were 0.5 eV off for Schottky and Frenkel pairs, nearly all in halides, and a like calculation of neutral oxygen vacancies was 0.8 eV off."}}, "run_times": {"this_property": ["Our DFT code, r²SCAN single point, 2 runs (18 atoms): 7 s (48 k-points) and 13 s (196 k-points) on 4 vCPUs (AMD EPYC).", "Our DFT code, HSE06 single point with band energies (18 atoms, 32 k-points, bands at 2 k-points): 34 s on 16 vCPUs (Intel Xeon).", "Our DFT code, r²SCAN single point with band energies (18 atoms, 108 k-points, bands at 4 k-points): 12 s on 4 vCPUs (AMD EPYC).", "Our DFT code, r²SCAN DFPT Γ-point phonons, permittivity and Born charges with their ground state (18 atoms, 48 k-points, further k-points of its own for the field's response): 45 s on 16 vCPUs (AMD EPYC).", "pydefect, finite-size charge corrections, 14 runs: 1 to 3 s each on 4 vCPUs, summing to 32 s.", "Its runs, timed or not, include those on the perfect crystal, and any on an element, but not those behind its hull of competing phases."]}}